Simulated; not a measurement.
{"formula": "SrCaMgAg", "space_group": "F-43m", "property": "optical response and colour of a metal", "method": {"name": "r²SCAN", "program": "dft", "known_error": "In our tests on 21 metals, its reflectance near 633 nm missed the measured one by 4 percentage points in the median, but by 19 to 28 in copper, TiN and AuAl₂, and in an earlier test by 38 in VN."}, "notes": ["The spectrum is that of independent particles, without local fields or spin–orbit coupling. The free electrons' damping isn't calculated, but taken as 0.1 eV. The transitions between bands are smeared by 0.1 eV, and their lifetimes, which would smooth peaks and dips, are left out.", "A reflectance is a flat surface's at normal incidence, and the colour is that of its mirror reflection in daylight. They and ε are means over polarisations. The film is free-standing and has that mean ε, and the sunlight is AM1.5G. The sphere is far smaller than the wavelength, and a value for a range is a mean over photon energy. The dip is the lowest clear local minimum from 390 to 750 nm, and its place is only rough.", "r²SCAN puts the filled d bands of Ag too high, so any transitions from them begin too low, in a true metal by some tenths of an eV.", "The lowest plasmon is taken as the first energy at which ε₁ rises through zero with an ε₂ under 2, or under 5 if that zero is sharp. The strongest peak of energy loss can lie far higher. Over 8 eV ε₁ often grazes zero, so the plasmon can be many eV wide, and another zero could have counted. Its energy hasn't been tested against measurement."], "values": {"unscreened_plasma_energy_of_free_electrons_eV": 5.08, "lowest_plasmon_eV": 9.48, "interband_onset_eV": null, "reflectance_percent": {"450 nm": 54, "550 nm": 47, "633 nm": 49, "650 nm": 49}, "permittivity_at_633_nm": {"ε1": -3.3, "ε2": 7.5}, "dip_in_reflectance": {"wavelength_nm": 510, "reflectance_percent": 46}, "interband_ε2": {"0.5 eV": 43, "0.75 eV": 9.2, "1 eV": 3.8, "1.25 eV": 2.6, "1.5 eV": 3.5, "2 eV": 7.2, "3 eV": 5.1, "5 eV": 2.1}, "plasmonic_quality_−ε1/ε2_at_633_nm": 0.44, "colour_CIELAB": {"L*": 75, "a*": 5, "b*": -5, "C*": 7}, "sunlight_absorbed_by_an_opaque_piece_percent": 32, "daylight_through_a_10_nm_film_percent": 47, "absorption_of_a_small_sphere_in_water_um2_per_um3": {"400 to 700 nm": 37, "700 to 1350 nm": 10}, "mean_interband_ε2_from_800_to_2500_nm": 8.0}, "structure": {"cell": {"a": 7.871}, "sites": [["Sr", "4a", 0, 0, 0], ["Ca", "4b", 0.5, 0.5, 0.5], ["Mg", "4c", 0.25, 0.25, 0.25], ["Ag", "4d", 0.75, 0.75, 0.75]], "relaxed_in": "r²SCAN", "starting_structure": "a calculated one from the Alexandria database"}, "ground_state": {"method": "r²SCAN", "program": "dft", "energy_above_hull_meV_per_atom": 118, "magnetic_order": "none"}, "notes_on_the_results": {"notes": ["With the transitions between bands, the lowest plasmon lies at 9.48 eV, where the mean ε₁ rises through zero and ε₂, with the free electrons' part, is 0.28.", "Up to 8 eV, the mean ε₂ of the transitions between bands has local peaks of 8.3 at 2.6 eV, 4.4 at 4.0 eV and 2.6 at 5.9 eV. It is already over 1 at 0.3 eV, the lowest energy that is looked at, so no onset is given. A clear window, in which it stays under 1 just above the plasmon, is looked for only where the plasmon lies under 5 eV.", "Between 0.5 and 5 eV, a small sphere of it in water absorbs with its most prominent peak at 4.84 eV, where its cross-section for each volume is 129 μm² per μm³ and ε is −1.6 + 2.5i. The sphere's plasmon needs ε₁ near −3.5 and a small ε₂."]}, "run_times": {"this_property": ["r²SCAN single point with independent-particle optics (4 atoms, 8×8×8 k-mesh, 70 bands, k·p interpolation between the k-points): 33 s on 4 vCPUs (Intel Xeon)."]}}